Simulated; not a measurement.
{"formula": "BaCuRuF7", "space_group": "Cc", "property": "band gap", "method": {"name": "HSE06, without phonons or spin–orbit coupling", "program": "dft", "known_error": "In our tests on 44 magnetic insulators of 3d metals, HSE06 missed the measured gap, mostly an edge of absorption, by 0.7 eV on average, and was usually too wide."}, "notes": ["Excitations within a partly filled d shell can absorb light far below this gap.", "An atomic sphere holds only a third to three quarters of a 4d or 5d ion's spin.", "Coordinates of k are in the reciprocal axes of the conventional cell.", "The remaining notes are on the crystal's structure and ground state.", "r²SCAN can choose the wrong magnetic order, or give one to a crystal that really has none."], "caution": "The crystal's structure or ground state is in some doubt; see the notes after the results.", "values": {"band_gap_eV": 2.65, "gap_type": "direct", "valence_top_at": "Γ", "conduction_bottom_at": "Γ", "least_direct_gap_eV": 2.65, "sizes_of_the_largest_moments_within_atomic_spheres_μB": {"Cu": 0.81, "Ru": 0.64}}, "structure": {"cell": {"a": 10.822, "b": 10.066, "c": 5.642, "beta": 119.44}, "sites": [["Ba", "4a", 0, 0.1818, 0], ["Cu", "4a", 0.1906, 0.404, 0.6244], ["Ru", "4a", 0.3185, 0.1151, 0.8638], ["F", "4a", 0.0132, 0.3105, 0.5169], ["F", "4a", 0.1248, 0.4253, 0.2386], ["F", "4a", 0.1286, 0.0493, 0.7466], ["F", "4a", 0.2608, 0.2852, 0.9731], ["F", "4a", 0.265, 0.1936, 0.5095], ["F", "4a", 0.3749, 0.457, 0.7252], ["F", "4a", 0.3749, 0.0554, 0.2415]], "relaxed_in": "r²SCAN", "starting_structure": "a calculated one from the Open Quantum Materials Database"}, "ground_state": {"method": "r²SCAN", "program": "dft", "energy_above_hull_meV_per_atom": 39, "band_gap_eV": 0.64, "magnetic_order": "ferromagnetic"}, "notes_on_the_results": {"notes": ["Both edges belong to the minority spin.", "The valence bands are as high at a point near k = (0.43, 0, −0.24), to within 0.01 eV.", "The remaining notes are on the crystal's structure and ground state.", "The ground state leaves out spin–orbit coupling, which is strong on Ru, and can change or remove the moments, and with them the order and any gap."]}, "run_times": {"this_property": ["HSE06 single point with band energies (20 atoms, 36 k-points, bands at 5 k-points, spin-polarised): 1.7 min on 16 vCPUs (AMD EPYC)."]}}